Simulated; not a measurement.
{"material": "W(110) on NbC(001) (rock salt structure)", "family": "metal films on conducting carbides and nitrides", "design": {"metal": "W(110)", "substrate": "NbC(001)"}, "interface": "W(110) on NbC(001) (rock salt structure)", "metal_structure": "bcc", "model": "A clean film on a clean face, at 0 K. It is strained to a common cell with at least six of its atoms to a layer, and never to a smaller one or a multiple of that, even where the two lattices match, so it usually meets the face at many different sites. The work of adhesion is the work to part them, or twice the metal's surface energy if that is less. The contact angle follows from it by the Young–Dupré equation.", "method": "r²SCAN+rVV10 with PAW at 450 eV, in the DFT code. The learned potential PET-MAD searched for the face's reconstruction and the film's placing, and DFT relaxed the lowest that it found, with the ceramic's lower half held and the film's outer layers rigid. There is no dipole correction. Each material's crystal and surface energy, and an insulator's band edges, were calculated once beforehand, and aren't among this design's timed runs.", "check_against_measurements": {"summary": "The work of adhesion was compared with published wetting, mostly read at second hand (Samsonov 1980, Xiao 1996, Nicholas 1998, Frage 2002, and others). Nearly all is of liquid drops, whose works were divided by 0.78, the median ratio of the liquids' measured tensions to the calculated surface energies. Only six pairs on these crystals were scored, too few for a verdict. Changes between Ag, Cu, Co and Ni on TiN were 0.89 J/m² off, against 1.68 for predicting none. The one change of substrate was 2.7 J/m² off, against a single doubtful angle for Co on ZrN, so the least change is supported only for a change of metal. On TiN and TiC, Ag, Cu, Co and Sn came out 0.5 to 1.2 J/m² too high. Pairs that reacted in the laboratory or were disputed were left out, though some are allowed here, such as Co on TiC. The angle was not scored, and the height is unchecked. Those six are all on the rock salt structure. Two that were found later, Cu on Mo₂C and Ag on Ti₂SnC, were missed by 0.1 and 0.2 J/m². The second was calculated to wet fully, so its value is just twice silver's surface energy. The other structures are unchecked, as are films of Sb, Bi and compounds.", "properties": {"work of adhesion": {"bar": "missed, with an error in a change of 1.30 J/m² where at most 0.45 was allowed, on 4 independent changes where 8 were needed", "least_change_taken_as_resolved": "1.5 J/m²"}}}, "work_of_adhesion_J_per_m2": 3.96, "work_to_part_J_per_m2": 3.96, "work_to_part_before_sides_relax_J_per_m2": 5.29, "work_to_part_by_PET_MAD_J_per_m2": 3.27, "given_back_as_sides_relax_J_per_m2": {"film": 0.48, "ceramic": 0.86}, "contact_angle_degrees": 89, "metal_surface_energy_J_per_m2": 3.91, "ceramic_surface_energy_mean_of_both_faces_J_per_m2": 1.97, "first_layer_above_highest_ceramic_atom_angstrom": 1.44, "first_layer_to_nearest_ceramic_atom": {"W–Nb": {"least_angstrom": 2.63, "mean_angstrom": 2.8, "film_atoms": 7, "film_atoms_near_the_least": 5, "near_means_within_angstrom": 0.35}, "W–C": {"least_angstrom": 2.18, "mean_angstrom": 2.26, "film_atoms": 7, "film_atoms_near_the_least": 7, "near_means_within_angstrom": 0.35}}, "in_the_top_angstrom_of_a_cell_of_the_bare_face": "1 C and 1 Nb", "area_angstrom2": 50.1, "film_principal_strains": [0.0112, 0.001], "angle_as_laid_between_film_shortest_in_plane_bond_and_face_shortest_repeat_degrees": 9.5, "k_mesh": [6, 2, 1], "structure_relaxed_by_PET_MAD": {"cell_angstrom": [[3.165, 3.165, 0.0], [-6.329, 9.494, 0.0], [0.0, 0.0, 26.772]], "elements": ["Nb", "Nb", "Nb", "Nb", "Nb", "C", "C", "C", "C", "C", "Nb", "Nb", "Nb", "Nb", "Nb", "C", "C", "C", "C", "C", "Nb", "Nb", "Nb", "Nb", "Nb", "C", "C", "C", "C", "C", "Nb", "Nb", "Nb", "Nb", "Nb", "C", "C", "C", "C", "C", "W", "W", "W", "W", "W", "W", "W", "W", "W", "W", "W", "W", "W", "W", "W", "W", "W", "W", "W", "W", "W", "W", "W", "W", "W", "W", "W", "W"], "positions_angstrom": [[-1.583, 7.911, 5.676], [-4.747, 7.911, 5.676], [1.582, 1.582, 5.676], [1.582, 4.746, 5.676], [-1.583, 4.746, 5.676], [-3.165, 9.492, 5.5], [-3.165, 12.657, 5.5], [-0.001, 3.163, 5.5], [-0.001, 6.328, 5.5], [-3.165, 6.328, 5.5], [-3.164, 6.329, 7.774], [-3.164, 9.494, 7.774], [0.0, 0.0, 7.774], [0.0, 3.164, 7.774], [0.0, 6.329, 7.774], [-1.582, 7.911, 7.774], [-4.747, 7.911, 7.774], [1.582, 1.582, 7.774], [1.582, 4.747, 7.774], [-1.582, 4.747, 7.774], [-1.591, 7.951, 10.057], [-4.726, 7.937, 9.922], [1.622, 1.577, 10.056], [1.564, 4.706, 9.989], [-1.625, 4.728, 9.987], [-3.149, 9.509, 10.041], [0.025, 0.006, 10.001], [-0.025, 3.132, 9.982], [-0.032, 6.301, 9.982], [-3.159, 6.352, 10.001], [-3.061, 6.3, 12.17], [-3.032, 9.627, 12.232], [-6.35, 9.601, 12.169], [-0.088, 3.108, 12.161], [-0.06, 6.24, 12.16], [-1.54, 7.921, 12.472], [-4.653, 8.011, 12.981], [-4.728, 11.125, 12.487], [1.484, 4.671, 12.244], [-1.661, 4.646, 12.241], [1.854, 10.129, 14.581], [-0.994, 9.577, 14.632], [-0.5, 12.17, 14.779], [-3.098, 11.673, 14.628], [-2.547, 14.522, 14.586], [-5.159, 14.176, 14.382], [1.507, 7.513, 14.382], [-0.124, 5.757, 16.741], [0.31, 8.437, 16.798], [0.733, 11.112, 16.852], [-2.01, 10.663, 16.883], [-1.564, 13.407, 16.854], [-4.236, 12.981, 16.798], [-3.753, 15.714, 16.741], [1.867, 10.018, 19.037], [-0.845, 9.566, 19.037], [-0.393, 12.279, 19.037], [-3.105, 11.827, 19.037], [-2.653, 14.539, 19.037], [-5.366, 14.087, 19.037], [1.415, 7.306, 19.037], [-0.167, 5.724, 21.272], [0.285, 8.436, 21.272], [0.737, 11.148, 21.272], [-1.975, 10.696, 21.272], [-1.523, 13.409, 21.272], [-4.236, 12.957, 21.272], [-3.784, 15.669, 21.272]]}, "structure_relaxed_by_DFT": {"cell_angstrom": [[3.165, 3.165, 0.0], [-6.329, 9.494, 0.0], [0.0, 0.0, 26.772]], "elements": ["Nb", "Nb", "Nb", "Nb", "Nb", "C", "C", "C", "C", "C", "Nb", "Nb", "Nb", "Nb", "Nb", "C", "C", "C", "C", "C", "Nb", "Nb", "Nb", "Nb", "Nb", "C", "C", "C", "C", "C", "Nb", "Nb", "Nb", "Nb", "Nb", "C", "C", "C", "C", "C", "W", "W", "W", "W", "W", "W", "W", "W", "W", "W", "W", "W", "W", "W", "W", "W", "W", "W", "W", "W", "W", "W", "W", "W", "W", "W", "W", "W"], "positions_angstrom": [[-1.583, 7.911, 5.676], [-4.747, 7.911, 5.676], [1.582, 1.582, 5.676], [1.582, 4.746, 5.676], [-1.583, 4.746, 5.676], [-3.165, 9.492, 5.5], [-3.165, 12.657, 5.5], [-0.001, 3.163, 5.5], [-0.001, 6.328, 5.5], [-3.165, 6.328, 5.5], [-3.164, 6.329, 7.774], [-3.164, 9.494, 7.774], [0.0, 0.0, 7.774], [0.0, 3.164, 7.774], [0.0, 6.329, 7.774], [-1.582, 7.911, 7.774], [-4.747, 7.911, 7.774], [1.582, 1.582, 7.774], [1.582, 4.747, 7.774], [-1.582, 4.747, 7.774], [-1.601, 7.934, 10.047], [-4.724, 7.936, 9.906], [1.604, 1.563, 10.046], [1.58, 4.733, 9.968], [-1.602, 4.743, 9.968], [-3.149, 9.51, 10.091], [0.012, 0.004, 10.028], [-0.004, 3.159, 9.989], [-0.01, 6.324, 9.989], [-3.159, 6.347, 10.029], [-3.073, 6.245, 12.211], [-2.948, 9.704, 12.318], [-6.414, 9.588, 12.21], [-0.067, 3.158, 12.149], [-0.008, 6.263, 12.148], [-1.554, 7.844, 12.298], [-4.576, 8.08, 13.142], [-4.81, 11.112, 12.305], [1.517, 4.712, 12.223], [-1.62, 4.681, 12.222], [1.954, 10.344, 14.494], [-0.8, 9.777, 14.728], [-0.312, 12.357, 14.839], [-2.891, 11.863, 14.723], [-2.325, 14.618, 14.499], [-5.047, 14.269, 14.392], [1.603, 7.617, 14.392], [0.016, 5.899, 16.711], [0.475, 8.58, 16.802], [0.913, 11.268, 16.873], [-1.845, 10.822, 16.916], [-1.398, 13.578, 16.873], [-4.085, 13.14, 16.803], [-3.603, 15.847, 16.711], [2.03, 10.174, 19.045], [-0.683, 9.722, 19.045], [-0.231, 12.434, 19.045], [-2.943, 11.982, 19.045], [-2.491, 14.695, 19.045], [-5.204, 14.243, 19.045], [1.577, 7.462, 19.045], [-0.005, 5.879, 21.28], [0.447, 8.592, 21.28], [0.899, 11.304, 21.28], [-1.813, 10.852, 21.28], [-1.361, 13.564, 21.28], [-4.074, 13.112, 21.28], [-3.621, 15.825, 21.28]]}, "notes_on_the_results": {"warnings": ["The ceramic's top, from which the height is taken, is at its highest C, and 0.87 Å above the bare face's. Of the atoms in its outer 1 Å, 1 of 5 C has risen by 0.87 Å and 3 of 5 Nb have risen by 0.11 to 0.21 Å. The rest have kept their heights within 0.1 Å."]}, "run_times": ["search of a film's placings with PET-MAD (68 atoms): 42 s on 16 vCPUs (Intel Xeon).", "r²SCAN+rVV10 relaxation of a slab, 5 runs (28 to 68 atoms): 51 to 241 s each on 16 vCPUs (AMD EPYC, Intel Xeon)."]}